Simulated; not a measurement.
{"material": "NiP on ZnO(0001)", "family": "contacts to zinc oxide and gallium oxide", "design": {"semiconductor": "ZnO", "face": "(0001)", "contact": "NiP"}, "name": "NiP on ZnO(0001)", "semiconductor": "ZnO", "semiconductor_face": "(0001)", "contact": "NiP", "contact_structure": "relaxed from COD 1537574", "contact_space_group": "Pbca", "spin": "none, so any magnetic order is left out", "terminating_element": null, "segregated_element": null, "method": "Periodic cells of alternating semiconductor and contact, each with two interfaces and its own orientation of the contact, which takes the strain. The learned potential PET-MAD chose each cell's endings and arrangement. Our DFT code then relaxed all but the semiconductor's middle in r²SCAN (PAW, 480 eV). A barrier joins r²SCAN's Fermi level to the bulk's HSE06 band edges through the electrostatic potential in that middle, with spin–orbit coupling in the valence edge. It is the named face's, and the interface energy is the mean of that face's and the opposite one's. The interface energy is against the bulk semiconductor and the strained contact, whose strain energy is the learned potential's, at the chemical potentials given, which are in the middle of any range that is left free, and against the pure element for any added atoms. That with no reservoir has each cell at the potentials that favour it least, of those that the two crystals allow. A relaxation has settled once its forces are under 0.12 eV/Å and the next step promises under 0.03 eV, or once they are under 0.35 eV/Å and two steps have gained under 0.03 eV.", "check_against_measurements": {"summary": "This method failed its comparison with measurements on such contacts. Against published electron barriers of 28 contacts on ZnO and β-Ga₂O₃, it was 0.57 eV off (root mean square), and 0.28 eV too low on average. The difference between two contacts was 0.75 eV off, which is worse than the 0.25 eV of predicting none, as it makes barriers vary with the metal far more than measured ones do. Compounds and interface energies are unchecked. That comparison came before the search was made to favour stoichiometric faces, and a rerun of most of its cases was still worse than predicting none. The calculated gaps of ZnO and β-Ga₂O₃ are only 2.50 and 4.19 eV, against a measured 3.35 (as quoted in Allen's thesis, University of Canterbury, 2008) and 4.88 (as quoted by Mock et al., Physical Review B 96, 245205, 2017), so hole barriers are probably too low. So these values are this method's, and aren't known to be a real contact's.", "properties": {}}, "notes": ["on this polar face the barrier is rough, as the potential's slope in the semiconductor's middle is followed in a straight line to the face", "every interface is clean and at 0 K; the search lets the outer 3 to 4 Å of each crystal mix, which for a reactive metal can take up most or all of the contact, as that may be only 11 Å thick", "the search is short and can miss the lowest arrangement, and the barriers have no image lowering or band bending", "the k-mesh is shifted to leave out the zone's centre, so states at a band's very edge aren't sampled; a negative barrier means that the Fermi level lies in the band, and its size is rough", "VASP supplied the band edges' small steps from the k-mesh to the true extrema, and the spin–orbit shift", "in choosing the cells, any more or less O than a stoichiometric face has was priced at whichever end of the semiconductor's range of chemical potentials favours it least", "the search could add or remove outer atoms, so the element that meets the contact needn't be the one that usually ends this face"], "caution": "Some of these results are doubtful; see the notes after them.", "electron_barrier_eV": -0.29, "hole_barrier_eV": 2.79, "hse06_band_gap_eV": 2.5, "interface_energy_J_per_m2": 1.09, "interface_energy_with_no_reservoir_J_per_m2": 1.21, "values_are": "means over the cells", "cells_without_a_result": 0, "barrier_standard_error_eV": 0.19, "barrier_standard_error_is": "from the 0.27 eV by which such a contact's cells usually scatter", "chemical_potentials_against_the_elements_eV": {"Zn": -1.64, "O": -1.64, "Ni": -0.47, "P": -0.47}, "cells": [{"contact_face": "(010)", "contact_strains_percent": [0.1, -6.5], "area_angstrom2": 54.5, "formula": "Ni43O54P41Zn54", "electron_barrier_eV": -0.16, "hole_barrier_eV": 2.66, "interface_energy_J_per_m2": 1.37, "rough_electron_barrier_at_the_opposite_face_eV": 0.39, "k_mesh": [6, 4, 1], "largest_force_eV_per_angstrom": 0.102, "relaxation_settled": true, "thickest_mixed_layer_angstrom": 0.0, "contact_atoms": 84, "contact_atoms_over_3.6_angstrom_from_the_semiconductors": 65, "structure_from_the_learned_potential": {"lattice_angstrom": [[0.0, 5.61, 0.0], [-9.716, 0.0, 0.0], [0.137, 2.812, 42.746]], "species": ["Ni", "Ni", "Ni", "Ni", "P", "P", "P", "P", "Ni", "Ni", "Ni", "P", "O", "O", "O", "O", "O", "O", "Zn", "Zn", "Zn", "Zn", "Zn", "Zn", "O", "O", "O", "O", "O", "O", "Zn", "Zn", "Zn", "Zn", "Zn", "Zn", "O", "O", "O", "O", "O", "O", "Zn", "Zn", "Zn", "Zn", "Zn", "Zn", "O", "O", "O", "O", "O", "O", "Zn", "Zn", "Zn", "Zn", "Zn", "Zn", "O", "O", "O", "O", "O", "O", "Zn", "Zn", "Zn", "Zn", "Zn", "Zn", "O", "O", "O", "O", "O", "O", "Zn", "Zn", "Zn", "Zn", "Zn", "Zn", "O", "O", "O", "O", "O", "O", "Zn", "Zn", "Zn", "Zn", "Zn", "Zn", "O", "O", "O", "O", "O", "O", "Zn", "Zn", "Zn", "Zn", "Zn", "Zn", "O", "O", "O", "O", "O", "O", "Zn", "Zn", "Zn", "Zn", "Zn", "Zn", "P", "P", "P", "P", "Ni", "Ni", "Ni", "Ni", "Ni", "Ni", "Ni", "Ni", "P", "P", "P", "P", "P", "P", "P", "P", "Ni", "Ni", "Ni", "Ni", "Ni", "Ni", "Ni", "Ni", "P", "P", "P", "P", "P", "P", "P", "P", "Ni", "Ni", "Ni", "Ni", "Ni", "Ni", "Ni", "Ni", "P", "P", "P", "P", "P", "P", "P", "P", "Ni", "Ni", "Ni", "Ni", "Ni", "Ni", "Ni", "Ni", "P", "P", "P", "P", "P", "P", "P", "P", "Ni", "Ni", "Ni", "Ni"], "cartesian_positions_angstrom": [[-0.828, 2.079, -14.188], [-8.132, 2.665, -14.206], [-5.664, 2.061, -13.982], [-3.279, 2.66, -13.957], [-6.601, 4.116, -13.956], [-8.849, 0.666, -13.911], [-4.019, 0.572, -13.786], [-1.567, 4.07, -13.802], [-5.651, 5.356, -12.543], [-0.529, 5.446, -12.569], [-3.082, 4.758, -12.403], [-4.756, 3.329, -12.37], [-4.87, 2.808, -10.84], [-6.412, 0.02, -10.77], [-0.047, 0.031, -10.765], [-8.103, 2.85, -10.784], [-3.235, 5.54, -10.616], [-1.662, 2.835, -10.696], [-8.104, 4.679, -10.265], [-9.719, 1.961, -10.272], [-6.65, 1.852, -10.161], [-3.092, 1.787, -10.105], [-1.562, 4.614, -10.022], [-4.883, 4.817, -9.898], [-8.088, 4.703, -8.231], [-6.47, 1.866, -8.191], [-3.262, 1.849, -8.141], [-9.714, 1.876, -8.208], [-1.608, 4.679, -8.065], [-4.87, 4.659, -8.013], [-8.115, 2.834, -7.583], [-1.602, 2.777, -7.523], [-9.682, 0.032, -7.538], [-6.533, 0.018, -7.486], [-3.215, 5.609, -7.446], [-4.872, 2.756, -7.477], [-6.488, 0.007, -5.525], [-8.097, 2.812, -5.586], [-3.237, 0.001, -5.492], [-4.865, 2.798, -5.516], [0.01, 0.006, -5.55], [-1.617, 2.799, -5.542], [-8.106, 4.665, -4.906], [0.01, 1.872, -4.913], [-4.868, 4.675, -4.902], [-6.499, 1.878, -4.902], [-1.601, 4.67, -4.91], [-3.233, 1.878, -4.894], [-8.097, 4.675, -2.929], [0.0, 1.87, -2.929], [-4.858, 4.675, -2.929], [-6.478, 1.87, -2.929], [-1.619, 4.675, -2.929], [-3.239, 1.87, -2.929], [-6.478, 0.0, -2.296], [-8.097, 2.805, -2.296], [-3.239, 0.0, -2.296], [-4.858, 2.805, -2.296], [0.0, 0.0, -2.296], [-1.619, 2.805, -2.296], [-6.478, 0.0, -0.316], [-8.097, 2.805, -0.316], [-3.239, 0.0, -0.316], [-4.858, 2.805, -0.316], [0.0, 0.0, -0.316], [-1.619, 2.805, -0.316], [-8.097, 4.675, 0.316], [0.0, 1.87, 0.316], [-4.858, 4.675, 0.316], [-6.478, 1.87, 0.316], [-1.619, 4.675, 0.316], [-3.239, 1.87, 0.316], [-8.097, 4.675, 2.296], [0.0, 1.87, 2.296], [-4.858, 4.675, 2.296], [-6.478, 1.87, 2.296], [-1.619, 4.675, 2.296], [-3.239, 1.87, 2.296], [-6.478, 0.0, 2.929], [-8.097, 2.805, 2.929], [-3.239, 0.0, 2.929], [-4.858, 2.805, 2.929], [0.0, 0.0, 2.929], [-1.619, 2.805, 2.929], [-6.482, 0.007, 4.916], [-8.098, 2.804, 4.914], [-3.244, 0.006, 4.917], [-4.864, 2.813, 4.912], [0.0, -0.006, 4.913], [-1.623, 2.8, 4.914], [-8.095, 4.671, 5.527], [-0.0, 1.864, 5.518], [-4.866, 4.678, 5.528], [-6.477, 1.875, 5.533], [-1.624, 4.672, 5.515], [-3.25, 1.877, 5.527], [-1.629, 4.663, 7.505], [-9.717, 1.848, 7.507], [-8.091, 4.66, 7.519], [-4.872, 4.69, 7.519], [-6.47, 1.888, 7.524], [-3.266, 1.895, 7.52], [-3.241, 0.013, 8.086], [-1.616, 2.789, 8.1], [-9.719, 5.586, 8.105], [-6.491, 0.019, 8.123], [-8.109, 2.789, 8.127], [-4.873, 2.836, 8.158], [-3.224, 0.042, 10.066], [-1.597, 2.747, 10.093], [-0.007, 5.518, 10.095], [-6.515, 0.061, 10.11], [-8.134, 2.752, 10.119], [-4.88, 2.906, 10.185], [-3.257, 1.901, 10.742], [-1.655, 4.638, 10.724], [-0.013, 1.784, 10.77], [-8.086, 4.641, 10.76], [-6.49, 1.903, 10.832], [-4.868, 4.797, 10.785], [-4.687, 0.548, 12.898], [-7.233, 4.035, 12.974], [-2.314, 4.04, 12.988], [-9.62, 0.61, 13.08], [-5.557, 2.575, 13.216], [-7.962, 1.991, 13.307], [-0.68, 2.617, 13.33], [-3.113, 2.015, 13.326], [-5.708, 4.788, 14.452], [-3.276, 5.42, 14.522], [-0.839, 4.789, 14.537], [-8.112, 5.443, 14.579], [-6.432, 1.233, 14.705], [-8.875, 3.384, 14.722], [-4.079, 3.371, 14.732], [-1.607, 1.238, 14.755], [-6.406, 4.121, 16.524], [-1.541, 4.106, 16.564], [-8.824, 0.56, 16.578], [-3.963, 0.549, 16.554], [-5.631, 2.014, 16.657], [-0.785, 2.005, 16.701], [-8.065, 2.659, 16.684], [-3.213, 2.657, 16.688], [-7.9, 4.808, 18.093], [-3.048, 4.806, 18.089], [-0.619, 5.459, 18.094], [-5.476, 5.46, 18.061], [-7.14, 1.301, 18.216], [-2.295, 1.294, 18.228], [-9.572, 3.363, 18.233], [-4.723, 3.363, 18.221], [-7.141, 4.1, 20.101], [-2.289, 4.1, 20.103], [-9.574, 0.561, 20.104], [-4.714, 0.553, 20.093], [-0.614, 2.657, 20.247], [-5.467, 2.655, 20.24], [-7.897, 2.002, 20.236], [-3.042, 2.0, 20.246], [-5.631, 4.805, 21.628], [-0.779, 4.808, 21.63], [-8.062, 5.466, 21.629], [-3.206, 5.457, 21.642], [-6.382, 1.297, 21.771], [-1.533, 1.3, 21.782], [-8.816, 3.368, 21.76], [-3.96, 3.355, 21.781], [-6.399, 4.103, 23.636], [-1.557, 4.099, 23.639], [-8.843, 0.567, 23.626], [-3.976, 0.545, 23.66], [-5.641, 2.003, 23.804], [-0.795, 2.005, 23.815], [-8.085, 2.67, 23.769], [-3.217, 2.647, 23.807], [-7.921, 4.816, 25.16], [-3.054, 4.802, 25.196], [-0.624, 5.445, 25.183], [-5.5, 5.444, 25.219], [-7.165, 1.304, 25.266], [-2.3, 1.287, 25.339], [-9.578, 3.344, 25.349], [-4.717, 3.347, 25.335], [-6.955, 4.18, 27.092], [-2.23, 4.126, 27.183], [-9.48, 0.617, 27.085], [-4.642, 0.611, 27.159], [-0.549, 2.693, 27.425], [-5.378, 2.704, 27.416], [-7.855, 2.112, 27.236], [-2.962, 2.026, 27.39]]}, "structure_relaxed_in_r2scan": {"lattice_angstrom": [[0.0, 5.61, 0.0], [-9.716, 0.0, 0.0], [0.15, 2.803, 42.792]], "species": ["Ni", "Ni", "Ni", "Ni", "P", "P", "P", "P", "Ni", "Ni", "Ni", "P", "O", "O", "O", "O", "O", "O", "Zn", "Zn", "Zn", "Zn", "Zn", "Zn", "O", "O", "O", "O", "O", "O", "Zn", "Zn", "Zn", "Zn", "Zn", "Zn", "O", "O", "O", "O", "O", "O", "Zn", "Zn", "Zn", "Zn", "Zn", "Zn", "O", "O", "O", "O", "O", "O", "Zn", "Zn", "Zn", "Zn", "Zn", "Zn", "O", "O", "O", "O", "O", "O", "Zn", "Zn", "Zn", "Zn", "Zn", "Zn", "O", "O", "O", "O", "O", "O", "Zn", "Zn", "Zn", "Zn", "Zn", "Zn", "O", "O", "O", "O", "O", "O", "Zn", "Zn", "Zn", "Zn", "Zn", "Zn", "O", "O", "O", "O", "O", "O", "Zn", "Zn", "Zn", "Zn", "Zn", "Zn", "O", "O", "O", "O", "O", "O", "Zn", "Zn", "Zn", "Zn", "Zn", "Zn", "P", "P", "P", "P", "Ni", "Ni", "Ni", "Ni", "Ni", "Ni", "Ni", "Ni", "P", "P", "P", "P", "P", "P", "P", "P", "Ni", "Ni", "Ni", "Ni", "Ni", "Ni", "Ni", "Ni", "P", "P", "P", "P", "P", "P", "P", "P", "Ni", "Ni", "Ni", "Ni", "Ni", "Ni", "Ni", "Ni", "P", "P", "P", "P", "P", "P", "P", "P", "Ni", "Ni", "Ni", "Ni", "Ni", "Ni", "Ni", "Ni", "P", "P", "P", "P", "P", "P", "P", "P", "Ni", "Ni", "Ni", "Ni"], "cartesian_positions_angstrom": [[-0.818, 2.065, -14.141], [-8.112, 2.657, -14.224], [-5.659, 2.084, -13.987], [-3.273, 2.644, -13.923], [-6.599, 4.123, -13.974], [-8.799, 0.671, -13.892], [-4.039, 0.577, -13.804], [-1.517, 4.048, -13.763], [-5.683, 5.368, -12.539], [-0.52, 5.506, -12.586], [-3.089, 4.779, -12.454], [-4.765, 3.353, -12.36], [-4.876, 2.815, -10.836], [-6.428, 0.017, -10.758], [-0.067, 0.012, -10.762], [-8.112, 2.844, -10.766], [-3.241, 5.525, -10.649], [-1.657, 2.816, -10.658], [-8.12, 4.675, -10.257], [-9.717, 1.942, -10.253], [-6.651, 1.852, -10.164], [-3.102, 1.773, -10.121], [-1.576, 4.603, -10.016], [-4.888, 4.806, -9.901], [-8.095, 4.697, -8.22], [-6.47, 1.864, -8.189], [-3.271, 1.84, -8.15], [-9.714, 1.864, -8.186], [-1.618, 4.673, -8.057], [-4.874, 4.655, -8.017], [-8.115, 2.828, -7.584], [-1.611, 2.768, -7.534], [-9.689, 0.021, -7.528], [-6.536, 0.016, -7.488], [-3.222, 5.607, -7.445], [-4.873, 2.754, -7.477], [-6.49, 0.002, -5.524], [-8.098, 2.807, -5.582], [-3.24, -0.005, -5.488], [-4.866, 2.792, -5.514], [0.007, -0.001, -5.54], [-1.62, 2.792, -5.545], [-8.106, 4.66, -4.907], [0.007, 1.869, -4.918], [-4.871, 4.67, -4.905], [-6.5, 1.874, -4.904], [-1.605, 4.662, -4.913], [-3.234, 1.874, -4.896], [-8.097, 4.675, -2.929], [0.0, 1.87, -2.929], [-4.858, 4.675, -2.929], [-6.478, 1.87, -2.929], [-1.619, 4.675, -2.929], [-3.239, 1.87, -2.929], [-6.478, 0.0, -2.296], [-8.097, 2.805, -2.296], [-3.239, 0.0, -2.296], [-4.858, 2.805, -2.296], [0.0, 0.0, -2.296], [-1.619, 2.805, -2.296], [-6.478, 0.0, -0.316], [-8.097, 2.805, -0.316], [-3.239, 0.0, -0.316], [-4.858, 2.805, -0.316], [0.0, 0.0, -0.316], [-1.619, 2.805, -0.316], [-8.097, 4.675, 0.316], [0.0, 1.87, 0.316], [-4.858, 4.675, 0.316], [-6.478, 1.87, 0.316], [-1.619, 4.675, 0.316], [-3.239, 1.87, 0.316], [-8.097, 4.675, 2.296], [0.0, 1.87, 2.296], [-4.858, 4.675, 2.296], [-6.478, 1.87, 2.296], [-1.619, 4.675, 2.296], [-3.239, 1.87, 2.296], [-6.478, 0.0, 2.929], [-8.097, 2.805, 2.929], [-3.239, 0.0, 2.929], [-4.858, 2.805, 2.929], [0.0, 0.0, 2.929], [-1.619, 2.805, 2.929], [-6.483, 0.004, 4.912], [-8.1, 2.799, 4.909], [-3.246, 0.004, 4.915], [-4.865, 2.81, 4.907], [-0.002, -0.011, 4.909], [-1.625, 2.796, 4.91], [-8.096, 4.667, 5.526], [-0.002, 1.861, 5.519], [-4.867, 4.675, 5.53], [-6.478, 1.874, 5.534], [-1.626, 4.668, 5.515], [-3.253, 1.876, 5.532], [-1.632, 4.658, 7.498], [-9.722, 1.842, 7.501], [-8.094, 4.656, 7.51], [-4.875, 4.687, 7.514], [-6.474, 1.888, 7.517], [-3.271, 1.896, 7.518], [-3.244, 0.012, 8.086], [-1.618, 2.785, 8.111], [-9.722, 5.579, 8.109], [-6.494, 0.019, 8.123], [-8.112, 2.785, 8.133], [-4.879, 2.835, 8.175], [-3.222, 0.048, 10.057], [-1.6, 2.736, 10.094], [-0.01, 5.501, 10.088], [-6.518, 0.064, 10.1], [-8.144, 2.742, 10.112], [-4.888, 2.909, 10.189], [-3.263, 1.902, 10.746], [-1.666, 4.634, 10.722], [-0.017, 1.769, 10.78], [-8.081, 4.636, 10.757], [-6.501, 1.9, 10.846], [-4.87, 4.807, 10.788], [-4.703, 0.559, 12.878], [-7.252, 4.041, 12.962], [-2.318, 4.045, 12.977], [-9.645, 0.615, 13.063], [-5.583, 2.567, 13.195], [-7.993, 2.018, 13.278], [-0.703, 2.604, 13.331], [-3.139, 2.04, 13.319], [-5.742, 4.796, 14.42], [-3.304, 5.427, 14.492], [-0.873, 4.792, 14.526], [-8.148, 5.455, 14.544], [-6.462, 1.232, 14.672], [-8.893, 3.402, 14.709], [-4.098, 3.397, 14.711], [-1.628, 1.232, 14.745], [-6.404, 4.125, 16.524], [-1.531, 4.107, 16.58], [-8.819, 0.558, 16.58], [-3.956, 0.55, 16.554], [-5.628, 2.029, 16.638], [-0.778, 2.017, 16.708], [-8.062, 2.652, 16.678], [-3.207, 2.646, 16.684], [-7.873, 4.82, 18.097], [-3.022, 4.823, 18.095], [-0.59, 5.446, 18.104], [-5.452, 5.446, 18.063], [-7.116, 1.31, 18.208], [-2.27, 1.301, 18.235], [-9.545, 3.354, 18.247], [-4.696, 3.356, 18.221], [-7.124, 4.108, 20.11], [-2.27, 4.111, 20.121], [-9.566, 0.56, 20.12], [-4.694, 0.547, 20.106], [-0.598, 2.65, 20.274], [-5.447, 2.647, 20.242], [-7.88, 2.012, 20.237], [-3.023, 2.011, 20.257], [-5.631, 4.816, 21.648], [-0.778, 4.827, 21.664], [-8.064, 5.462, 21.635], [-3.205, 5.448, 21.668], [-6.386, 1.297, 21.773], [-1.535, 1.312, 21.811], [-8.813, 3.368, 21.773], [-3.961, 3.351, 21.795], [-6.409, 4.107, 23.652], [-1.567, 4.111, 23.677], [-8.862, 0.555, 23.644], [-3.983, 0.536, 23.69], [-5.655, 2.013, 23.804], [-0.802, 2.018, 23.865], [-8.105, 2.659, 23.791], [-3.221, 2.631, 23.836], [-7.916, 4.827, 25.165], [-3.044, 4.811, 25.247], [-0.623, 5.427, 25.235], [-5.487, 5.436, 25.242], [-7.157, 1.3, 25.284], [-2.288, 1.296, 25.389], [-9.554, 3.341, 25.4], [-4.714, 3.345, 25.338], [-6.952, 4.166, 27.118], [-2.199, 4.114, 27.247], [-9.493, 0.603, 27.163], [-4.601, 0.602, 27.202], [-0.509, 2.681, 27.487], [-5.354, 2.7, 27.421], [-7.824, 2.1, 27.269], [-2.92, 2.009, 27.464]]}}, {"contact_face": "(100)", "contact_strains_percent": [-5.7, -6.5], "area_angstrom2": 36.3, "formula": "Ni20O36P19Zn36", "electron_barrier_eV": -0.42, "hole_barrier_eV": 2.92, "interface_energy_J_per_m2": 0.82, "rough_electron_barrier_at_the_opposite_face_eV": 0.5, "k_mesh": [6, 4, 1], "largest_force_eV_per_angstrom": 0.111, "relaxation_settled": true, "thickest_mixed_layer_angstrom": 0.0, "contact_atoms": 39, "contact_atoms_over_3.6_angstrom_from_the_semiconductors": 30, "structure_from_the_learned_potential": {"lattice_angstrom": [[0.0, 5.61, 0.0], [-6.478, 0.0, 0.0], [-3.135, -2.179, 37.189]], "species": ["Ni", "Ni", "Ni", "Ni", "P", "P", "P", "P", "Ni", "Ni", "Ni", "Ni", "O", "O", "O", "O", "Zn", "Zn", "Zn", "Zn", "O", "O", "O", "O", "Zn", "Zn", "Zn", "Zn", "O", "O", "O", "O", "Zn", "Zn", "Zn", "Zn", "O", "O", "O", "O", "Zn", "Zn", "Zn", "Zn", "O", "O", "O", "O", "Zn", "Zn", "Zn", "Zn", "O", "O", "O", "O", "Zn", "Zn", "Zn", "Zn", "O", "O", "O", "O", "Zn", "Zn", "Zn", "Zn", "O", "O", "O", "O", "Zn", "Zn", "Zn", "Zn", "O", "O", "O", "Zn", "O", "Zn", "Zn", "Zn", "P", "P", "P", "Ni", "Ni", "Ni", "Ni", "P", "P", "P", "P", "Ni", "Ni", "Ni", "Ni", "P", "P", "P", "P", "Ni", "Ni", "Ni", "Ni", "P", "P", "P", "P"], "cartesian_positions_angstrom": [[-1.387, 2.59, -15.14], [-3.496, -0.047, -15.127], [-6.425, 0.268, -14.992], [-4.979, 2.442, -14.995], [-3.278, 3.653, -14.018], [-1.595, 0.974, -13.504], [-6.448, 3.772, -13.928], [-4.861, 0.899, -13.41], [-1.67, 3.047, -12.702], [-3.172, 5.349, -12.661], [-4.82, 2.998, -12.637], [-0.055, 5.371, -12.557], [-1.621, 2.815, -10.785], [-3.23, 5.594, -10.733], [-4.854, 2.821, -10.746], [-0.007, 0.003, -10.668], [-6.485, 1.89, -10.141], [-3.23, 1.858, -10.156], [-4.846, 4.683, -10.092], [-1.63, 4.66, -10.086], [-3.237, 1.872, -8.179], [-6.478, 1.877, -8.165], [-1.622, 4.672, -8.128], [-4.854, 4.678, -8.132], [-4.855, 2.8, -7.514], [-0.0, 0.009, -7.509], [-3.238, 5.621, -7.501], [-1.623, 2.797, -7.505], [-3.239, 0.003, -5.537], [-4.858, 2.804, -5.547], [-0.0, 0.004, -5.541], [-1.62, 2.805, -5.541], [-4.86, 4.674, -4.904], [0.0, 1.871, -4.901], [-1.619, 4.676, -4.904], [-3.24, 1.872, -4.899], [-4.858, 4.675, -2.929], [0.0, 1.87, -2.929], [-1.619, 4.675, -2.929], [-3.239, 1.87, -2.929], [-3.239, 0.0, -2.296], [-4.858, 2.805, -2.296], [0.0, 0.0, -2.296], [-1.619, 2.805, -2.296], [-3.239, 0.0, -0.316], [-4.858, 2.805, -0.316], [0.0, 0.0, -0.316], [-1.619, 2.805, -0.316], [-4.858, 4.675, 0.316], [0.0, 1.87, 0.316], [-1.619, 4.675, 0.316], [-3.239, 1.87, 0.316], [-4.858, 4.675, 2.296], [0.0, 1.87, 2.296], [-1.619, 4.675, 2.296], [-3.239, 1.87, 2.296], [-3.239, 0.0, 2.929], [-4.858, 2.805, 2.929], [0.0, 0.0, 2.929], [-1.619, 2.805, 2.929], [-3.24, 0.004, 4.927], [-4.856, 2.804, 4.924], [0.001, 0.0, 4.912], [-1.625, 2.801, 4.926], [-4.864, 4.675, 5.514], [-0.0, 1.864, 5.509], [-1.616, 4.676, 5.506], [-3.244, 1.871, 5.534], [-1.603, 4.678, 7.505], [-6.476, 1.854, 7.507], [-4.871, 4.679, 7.515], [-3.249, 1.874, 7.552], [-1.597, 2.812, 8.075], [-3.234, 5.58, 8.071], [-4.892, 2.819, 8.1], [-6.479, 0.002, 8.153], [-1.612, 2.797, 10.083], [-3.218, 5.595, 10.082], [-4.892, 2.823, 10.123], [-3.256, 1.87, 10.402], [-6.482, -0.001, 10.146], [-1.617, 4.658, 10.792], [-4.844, 4.696, 10.809], [-0.026, 1.866, 10.837], [-1.729, 4.39, 13.141], [-4.708, 4.792, 13.132], [0.053, 1.9, 13.174], [-6.348, 3.855, 14.263], [-3.404, 3.41, 14.313], [-4.867, 0.986, 14.393], [-1.217, 0.526, 14.394], [-3.151, 5.453, 15.109], [-1.532, 2.55, 15.068], [-4.75, 2.623, 15.93], [-6.356, 5.391, 16.005], [-4.478, 0.555, 16.829], [-0.208, 3.322, 16.725], [-1.391, 1.156, 16.938], [-3.226, 3.966, 16.898], [-1.441, 4.781, 17.835], [-3.185, 1.975, 17.871], [-4.613, 4.736, 18.482], [-6.431, 1.936, 18.462], [0.002, 3.957, 19.259], [-4.609, 1.124, 19.443], [-1.26, 0.562, 19.606], [-3.38, 3.295, 19.623], [-3.113, 5.313, 20.462], [-1.433, 2.625, 20.405], [-4.716, 2.522, 21.216], [-6.322, 5.305, 21.015]]}, "structure_relaxed_in_r2scan": {"lattice_angstrom": [[0.0, 5.61, 0.0], [-6.478, 0.0, 0.0], [-3.064, -2.023, 37.201]], "species": ["Ni", "Ni", "Ni", "Ni", "P", "P", "P", "P", "Ni", "Ni", "Ni", "Ni", "O", "O", "O", "O", "Zn", "Zn", "Zn", "Zn", "O", "O", "O", "O", "Zn", "Zn", "Zn", "Zn", "O", "O", "O", "O", "Zn", "Zn", "Zn", "Zn", "O", "O", "O", "O", "Zn", "Zn", "Zn", "Zn", "O", "O", "O", "O", "Zn", "Zn", "Zn", "Zn", "O", "O", "O", "O", "Zn", "Zn", "Zn", "Zn", "O", "O", "O", "O", "Zn", "Zn", "Zn", "Zn", "O", "O", "O", "O", "Zn", "Zn", "Zn", "Zn", "O", "O", "O", "Zn", "O", "Zn", "Zn", "Zn", "P", "P", "P", "Ni", "Ni", "Ni", "Ni", "P", "P", "P", "P", "Ni", "Ni", "Ni", "Ni", "P", "P", "P", "P", "Ni", "Ni", "Ni", "Ni", "P", "P", "P", "P"], "cartesian_positions_angstrom": [[-1.584, 2.495, -15.113], [-3.264, 0.236, -15.069], [-6.469, 0.244, -15.064], [-4.889, 2.486, -15.152], [-3.238, 3.711, -13.993], [-1.625, 0.973, -13.388], [-6.467, 3.673, -13.879], [-4.848, 0.978, -13.398], [-1.669, 3.03, -12.652], [-3.238, 5.351, -12.635], [-4.794, 3.029, -12.658], [0.003, 5.381, -12.628], [-1.621, 2.813, -10.726], [-3.238, 5.59, -10.692], [-4.86, 2.81, -10.726], [0.0, -0.018, -10.691], [-6.479, 1.864, -10.15], [-3.241, 1.86, -10.147], [-4.857, 4.669, -10.086], [-1.62, 4.671, -10.083], [-3.239, 1.866, -8.152], [-6.479, 1.867, -8.154], [-1.619, 4.671, -8.108], [-4.858, 4.671, -8.11], [-4.859, 2.793, -7.518], [0.0, 0.005, -7.507], [-3.239, 5.614, -7.507], [-1.62, 2.792, -7.517], [-3.239, -0.001, -5.525], [-4.858, 2.8, -5.534], [0.0, -0.001, -5.525], [-1.62, 2.8, -5.533], [-4.858, 4.67, -4.913], [-0.0, 1.869, -4.91], [-1.619, 4.671, -4.913], [-3.239, 1.869, -4.91], [-4.858, 4.675, -2.929], [0.0, 1.87, -2.929], [-1.619, 4.675, -2.929], [-3.239, 1.87, -2.929], [-3.239, 0.0, -2.296], [-4.858, 2.805, -2.296], [0.0, 0.0, -2.296], [-1.619, 2.805, -2.296], [-3.239, 0.0, -0.316], [-4.858, 2.805, -0.316], [0.0, 0.0, -0.316], [-1.619, 2.805, -0.316], [-4.858, 4.675, 0.316], [0.0, 1.87, 0.316], [-1.619, 4.675, 0.316], [-3.239, 1.87, 0.316], [-4.858, 4.675, 2.296], [0.0, 1.87, 2.296], [-1.619, 4.675, 2.296], [-3.239, 1.87, 2.296], [-3.239, 0.0, 2.929], [-4.858, 2.805, 2.929], [0.0, 0.0, 2.929], [-1.619, 2.805, 2.929], [-3.258, -0.003, 4.919], [-4.873, 2.792, 4.911], [-0.018, -0.007, 4.901], [-1.638, 2.79, 4.913], [-4.884, 4.664, 5.513], [-0.015, 1.856, 5.521], [-1.631, 4.665, 5.51], [-3.257, 1.867, 5.544], [-1.638, 4.655, 7.488], [-6.508, 1.842, 7.502], [-4.923, 4.657, 7.492], [-3.277, 1.871, 7.544], [-1.62, 2.8, 8.117], [-3.279, 5.559, 8.054], [-4.927, 2.807, 8.132], [-6.521, -0.01, 8.172], [-1.643, 2.77, 10.117], [-3.31, 5.561, 10.021], [-4.934, 2.796, 10.141], [-3.293, 1.828, 10.385], [-6.565, -0.02, 10.142], [-1.694, 4.636, 10.817], [-4.939, 4.677, 10.825], [-0.056, 1.832, 10.901], [-2.322, 4.915, 13.044], [-4.508, 4.995, 13.1], [0.026, 1.92, 13.266], [-5.794, 3.636, 14.466], [-3.244, 3.587, 14.558], [-4.703, 1.165, 14.495], [-1.614, 0.899, 14.432], [-3.131, 5.559, 15.703], [-1.288, 2.917, 15.061], [-4.615, 2.767, 16.092], [-6.348, 5.551, 15.404], [-4.783, 0.722, 17.012], [-0.049, 3.737, 16.908], [-1.389, 0.415, 17.056], [-2.812, 3.756, 17.037], [-1.406, 4.473, 18.588], [-2.984, 1.723, 17.951], [-4.708, 4.454, 18.231], [-6.418, 1.772, 18.044], [0.256, 3.348, 19.624], [-4.663, 1.021, 19.507], [-1.466, 0.968, 19.579], [-3.157, 3.337, 19.576], [-3.107, 5.387, 20.589], [-1.466, 2.591, 21.118], [-4.673, 2.575, 21.158], [-6.259, 5.419, 20.606]]}}], "notes_on_the_results": {"notes": ["at electron barriers under 0.37 eV the Fermi level is inside r²SCAN's own conduction band, whose electrons may hold the barrier up", "the search could add or remove atoms at the chemical potentials given, as if from a reservoir, and the interface energy includes what that gained; had the two crystals been their only source, with pure elements left over, the same cells would give 1.21 J/m², or less if those elements reacted in turn"]}, "run_times": ["structure search with the learned potential PET-MAD, 2 runs (111 to 192 atoms): 388 to 481 s each on 16 vCPUs (AMD EPYC, Intel Xeon).", "r²SCAN relaxation in our DFT code, 2 runs (111 to 192 atoms): 241 to 277 s each on 16 vCPUs (Intel Xeon).", "r²SCAN single point in our DFT code (192 atoms): 631 s on 60 vCPUs (AMD EPYC).", "r²SCAN single point in our DFT code (111 atoms): 194 s on 16 vCPUs (Intel Xeon)."]}